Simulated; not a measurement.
{"title": "A matched pair for the selective deposition of HfO₂: HfCl₄, with SiMe₃(NMe₂) as the inhibitor, on W(110) and on Si₃N₄", "precursor": "HfCl₄ [hafnium tetrachloride]", "inhibitor": "SiMe₃(NMe₂) [(dimethylamino)trimethylsilane]", "co-reactant": "H₂O [water]", "series": ["Selective deposition: each precursor, after SiMe₃(NMe₂) [(dimethylamino)trimethylsilane], on two surfaces. The first is bare W(110), and the second is amorphous Si₃N₄ with 4.3 NH₂ and 4.3 NH per nm²", "Selective deposition: HfCl₄ [hafnium tetrachloride], after each inhibitor, on two surfaces. The first is bare W(110), and the second is amorphous Si₃N₄ with 4.3 NH₂ and 4.3 NH per nm²"], "method": "Plane-wave PAW DFT, on periodic slabs. Learned potentials quenched any glass and proposed the poses and paths, and r²SCAN+rVV10 refined the lowest, so it gives the structures, bond lengths and charges. The other functionals' energies are single points on those structures, with hybrids only where the slab has a gap. A lower pose or path may exist, and only a few sorts of first reaction were searched. On a layer those were up to three sorts at what is left of the surface, and one attack on the inhibitor.", "known_errors": "Such calculations failed our test of whether they predict a measured selectivity. A kinetic rule, which we fixed beforehand, turned their energies into a call of growth on one surface, on the other, or with no selectivity. It was right for 22 of 50 published cases (44%), where always saying “no selectivity” is right for 25. Of the 25 selective cases it got 6 and had 3 backwards, and it called 9 of the other 25 selective. Where all the functionals agreed it was right for 19 of 38. On 24 further cases it got 11, as does that same guess. This tests the slabs, the energies and that rule together, and says nothing of any one energy's accuracy. The simpler comparisons of rates that are given here weren't tested themselves, and neither they nor the methods' agreement should be read as a forecast of whether or where a film grows. Each surface is one small, ideal patch, which is taken to stay as it is. A rate is that of the most reactive site that was found, however scarce, so a face with few such sites can seem as reactive as one with many. Steps, grain boundaries, dirt, later reactions, the precursor's decomposition in the gas and the growth of nuclei are left out, so a ratio of first steps' rates isn't a film's selectivity. This method's transition states missed our check against measurements: r²SCAN+rVV10 put 18 of 19, mostly of small molecules on silicon and metals, lower against the gas than experiments do, and was off by 0.38 eV on average (76% of their mean size, or 3.7 decades in a rate at 250 °C), and rev-vdW-DF2 by 0.30 eV (59%). A second check judged r²SCAN+rVV10's mean errors by pass marks that we fixed beforehand. Its measurements are mostly of small molecules, and its desorptions mostly of weakly bound ones, near 200 K. The 55 free-energy barriers to desorption from metals were 22% off, mostly too high, which passes, but is no better than guessing one value for all (rev-vdW-DF2 was 30% off, mostly too low, and misses). Without Au and Ag r²SCAN+rVV10's error is 32%, which would miss. The 31 on bare oxides and graphite were 18% off, which passes (rev-vdW-DF2 was 29% off, and misses). The 20 prefactors of desorption were 1.5 decades off, mostly too high, which only just passes, but is no better than guessing one value for all. The 16 free-energy barriers to a first reaction on metals were 26% off, mostly too low, which misses (rev-vdW-DF2 was 26% off, mostly too low, and misses). The 14 free-energy barriers to a layer's decomposition on metals were 51% off, mostly too high, which misses, and is no better than guessing one value for all (rev-vdW-DF2 was 50% off, and misses). The worst was four times too high, in a perfect layer that left its fragments no free site, and 3 more layers gave no value. The 10 chances that a precursor reacts at a collision were 4.2 decades off, too high in 8, which misses, and is no better than guessing one value for all (rev-vdW-DF2 was 4.0 decades off, too high in 8, and misses). About half of those references are our estimates from the dose that saturates a face, whereas the calculation is for its best site. The 12 chances that H₂ or CH₄ reacts at a collision with a metal were 1.6 decades off, too high in 12, which passes (rev-vdW-DF2 was 1.0 decades off, too high in 10, and passes). The 43 full layers' densities were 27% off, which misses. On metals the outcome was right for 42 of 43 molecules that react on heating, and 18 of 27 that leave whole, which misses. Another 5 of its slowest cases hadn't ended. No rate was checked for a precursor of Mo, Ru or Hf, on a native oxide, or for any precursor on a layer. The Si₃N₄ slab isn't in its lowest form. The values here count from the slab as it was prepared, unless they say otherwise.", "definitions": "Energies are electronic ones, in eV, with no zero-point term. A binding energy, a top and a reaction energy count from the surface and the molecule apart, and are negative where they lie lower. A reaction's top is its highest saddle, or what stands in for one, and its products may lie higher still. Its barrier is that top above the whole molecule's bound state, as it's given. No barrier was searched between that state and the gas or a path's start, so the desorption barrier is taken as the binding's size. A reaction's values are those of the site where its path was followed, and its product may lie lower at another. A table of the fastest reaction's rates takes each method's own fastest at each temperature. But on a layer each reaction's way in from the gas was followed too, and gives the top where it's the harder step. A layer's loss counts from the intact layer, with any co-reactant apart. It's that of one of the better-held molecules, so a weaker one may go sooner, and the last ones later. A method that has no value for it is given r²SCAN+rVV10's in the fates. Those and the uptakes are a freshly dosed layer's, before any co-reactant. A star marks what is bound to the surface, and ·H a molecule or ligand that has taken up a hydrogen.", "rates": {"about": "Rates are by transition-state theory, from each named method's energies on r²SCAN+rVV10's structures, with a value for each temperature. The spread is the range of the methods' logarithms. rev-vdW-DF2 and optB88-vdW are close kin, so their agreement shows little. Gases are ideal, with their translation, rigid rotation, symmetry number and spin. Calculated vibrations are r²SCAN+rVV10's harmonic ones, of the whole molecule and of the surface's light atoms that it engages. A small imaginary one counts as real, and any under 50 cm⁻¹ is raised to that. Vibrations from the clean face are r²SCAN+rVV10's harmonic ones for the same sort of state without the inhibitor, so they leave out any entropy that crowding takes. Estimated vibrations come from a rule of ours, which turns a gas's rigid motions into soft vibrations and is fitted to calculated ones, so their prefactors are only typical ones. On 919 calculated states, most of them outside that fit, it misses the free energy's thermal part by 12% on average (about 13-fold in a rate at 280 °C), and by far more with bulky ligands, so it's shifted to match a like calculated state where there is one. Every site is taken to cover 0.2 nm², to match the calculated one, to ignore its neighbours and to trap each molecule that strikes it while it's empty. Desorption follows from that by detailed balance. “At once” marks a constant over kT/h, about 10¹³ s⁻¹, where this theory fails and no spread is given. A reaction's rate is how fast an unreacted site is converted for good, if that were its only reaction. A product can fall back until its by-product leaves, or until a further step uses it up, which is assumed to take a second. Only the time that a site spends unreacted is counted, unless a reaction's note says otherwise, so a rate can exceed that step's. A layer's group that leaves as a molecule counts as lost only once it's in the gas. An H atom that splits off an arriving molecule on a metal is assumed not to return. The rate includes the wait for a molecule, so it can't exceed the collisions, and methods that all reach that limit may still differ on the barrier. Tunnelling, other conformers and a weakly bound molecule's free gliding are left out, so the spread isn't the whole error. These are single steps on an ideal face, and not rates of growth.", "celsius": [150, 250, 350], "pressures_Pa": {"precursor": 10, "inhibitor": 100, "co-reactant": 100}}, "surfaces": {"W(110)": {"is": "bare W(110)", "work_function_eV": {"r²SCAN+rVV10": 4.99}}, "Si₃N₄": {"is": "amorphous Si₃N₄ with 4.3 NH₂ and 4.3 NH per nm²", "note": "This is one patch of 1.2 nm² of one glass, whose sites differ from each other and from other patches'. Its top has tetrahedra that share an edge, which may be unusually reactive.", "slab's_band_edges_from_the_vacuum_eV": {"r²SCAN+rVV10": {"highest_filled": -4.53, "lowest_empty": -0.76}, "HSE06-D3(BJ)": {"highest_filled": -5.15, "lowest_empty": -0.75}}}}, "precursor_on_the_clean_surfaces": {"W(110)": {"cell": "1.13 nm², 64 atoms before the gas, 3×3 k-points and 510 eV", "whole_molecule": {"held_by": "4 bonds between its Hf and the face's W and 3 bonds between its Cl and the face's W", "shortest_distances_Å": {"its Hf to the face's W": 2.76, "its Cl to the face's W": 2.51}, "its_most_stretched_bond": "Hf–Cl, by 10%", "bader_charge_of_the_bound_molecule_e": -0.65, "binding_energy_eV": {"r²SCAN+rVV10": -3.09, "rev-vdW-DF2": -2.74, "optB88-vdW": -2.7, "spread": "0.39 eV (13%)"}, "vibrations": "calculated", "desorption": {"log10_prefactor_per_second_at_250_C": 17.4, "log10_rate_constant_per_second": {"r²SCAN+rVV10": [-18.1, -11.3, -6.7], "rev-vdW-DF2": [-14.0, -8.0, -3.9], "optB88-vdW": [-13.5, -7.6, -3.6], "spread": [4.6, 3.7, 3.1]}}}, "fastest_reaction_by_r²SCAN+rVV10_at_250_C": {"equation": "HfCl₄ → HfCl₃* + Cl*", "doubts": ["Some of these results are doubtful; see the notes after them."], "sort": "scission of its Hf–Cl bond", "lengths_at_its_top_Å": {"Hf–Cl, parting": 3.27}, "bader_charge_of_the_gas's_atoms_at_its_end_e": -1.16, "reaction_energy_eV": {"rev-vdW-DF2": -2.66, "optB88-vdW": -2.48}, "vibrations": "calculated", "log10_prefactor_per_second_at_250_C": 12.2, "notes_on_the_results": {"doubts": ["By r²SCAN+rVV10 at 250 °C its product mostly falls back, so its rate rests on the assumed further step, and would be higher if that is quicker, as when its parts move apart on the metal or one of them desorbs."]}}}, "Si₃N₄": {"cell": "1.16 nm², 105 atoms before the gas, 1×1 k-points and 510 eV", "whole_molecule": {"held_by": "2 bonds between its Hf and the face's N and 1 hydrogen bond between its Cl and the face's H", "shortest_distances_Å": {"its Hf to the face's N": 2.32, "its Cl to the face's H": 2.37}, "its_most_stretched_bond": "Hf–Cl, by 7%", "bader_charge_of_the_bound_molecule_e": -0.2, "binding_energy_eV": {"r²SCAN+rVV10": -2.08, "rev-vdW-DF2": -1.84, "optB88-vdW": -2.03, "HSE06-D3(BJ)": -2.35, "ωB97M-V": -2.29, "spread": "0.51 eV (25%)"}, "vibrations": "calculated", "desorption": {"log10_prefactor_per_second_at_250_C": 17.7, "log10_rate_constant_per_second": {"r²SCAN+rVV10": [-5.6, -1.1, 1.9], "rev-vdW-DF2": [-2.8, 1.1, 3.8], "optB88-vdW": [-5.0, -0.7, 2.3], "HSE06-D3(BJ)": [-8.9, -3.8, -0.3], "ωB97M-V": [-8.2, -3.2, 0.1], "spread": [6.1, 4.9, 4.1]}}}, "fastest_reaction_by_r²SCAN+rVV10_at_250_C": {"equation": "N–H* + HfCl₄ → N–HfCl₃* + HCl", "sort": "exchange of its Cl with the face's N–H", "lengths_at_its_top_Å": {"N–H, parting": 1.52, "Hf–Cl, parting": 4.18, "Hf–N, forming": 2.13}, "reaction_energy_with_the_by_product_in_the_gas_eV": {"r²SCAN+rVV10": -0.81, "rev-vdW-DF2": -0.64, "optB88-vdW": -0.76, "HSE06-D3(BJ)": -1.02, "ωB97M-V": -0.99, "spread": "0.38 eV (47%)"}, "desorption_barrier_of_the_by_product_eV": {"r²SCAN+rVV10": 0.48, "rev-vdW-DF2": 0.44, "optB88-vdW": 0.48, "HSE06-D3(BJ)": 0.49, "ωB97M-V": 0.37, "spread": "0.12 eV (25%)"}, "vibrations": "calculated", "log10_prefactor_per_second_at_250_C": 12.0}}}, "inhibitor_on_the_clean_surfaces": {"W(110)": {"cell": "1.13 nm², 64 atoms before the gas, 3×3 k-points and 510 eV", "whole_molecule": {"held_by": "1 bond between its N and the face's W", "shortest_distances_Å": {"its N to the face's W": 2.41}, "its_most_stretched_bond": "Si–N, by 6%", "bader_charge_of_the_bound_molecule_e": -0.08, "binding_energy_eV": {"r²SCAN+rVV10": -1.38, "rev-vdW-DF2": -1.11, "optB88-vdW": -1.14, "spread": "0.27 eV (20%)"}, "vibrations": "calculated", "desorption": {"log10_prefactor_per_second_at_250_C": 19.1, "log10_rate_constant_per_second": {"r²SCAN+rVV10": [3.1, 6.2, 8.3], "rev-vdW-DF2": [6.4, 8.8, 10.5], "optB88-vdW": [6.1, 8.6, 10.2], "spread": [3.3, 2.6, 2.2]}}}, "fastest_reaction_by_r²SCAN+rVV10_at_250_C": {"equation": "SiMe₃(NMe₂) → C₅H₁₄NSi* + H*, by C–H scission", "doubts": ["Some of these results are doubtful; see the notes after them."], "sort": "scission of one of its C–H bonds", "lengths_at_its_top_Å": {"C–H, parting": 1.39}, "bader_charge_of_the_gas's_atoms_at_its_end_e": -1.13, "reaction_energy_eV": {"r²SCAN+rVV10": -2.61, "rev-vdW-DF2": -2.16, "optB88-vdW": -2.03, "spread": "0.58 eV (22%)"}, "vibrations": "calculated", "log10_prefactor_per_second_at_250_C": 12.1, "notes_on_the_results": {"doubts": ["Its reaction energy is that of a lower form of the product, to which no way was calculated."]}}, "other_reactions": [{"equation": "SiMe₃(NMe₂) → SiMe₃* + NMe₂*", "doubts": ["Some of these results are doubtful; see the notes after them."], "r²SCAN+rVV10": {"reaction_energy_eV": -2.57}, "notes_on_the_results": {"doubts": ["No path was found.", "On its path the molecule comes near its periodic image, so the values include that contact."]}}]}, "Si₃N₄": {"cell": "1.16 nm², 105 atoms before the gas, 1×1 k-points and 510 eV", "whole_molecule": {"held_by": "1 hydrogen bond between its N and the face's H", "shortest_distances_Å": {"its N to the face's H": 2.12}, "bader_charge_of_the_bound_molecule_e": 0.01, "binding_energy_eV": {"r²SCAN+rVV10": -0.71, "rev-vdW-DF2": -0.63, "optB88-vdW": -0.85, "HSE06-D3(BJ)": -0.76, "ωB97M-V": -0.79, "spread": "0.22 eV (31%)"}, "vibrations": "calculated", "desorption": {"log10_prefactor_per_second_at_250_C": 17.7, "log10_rate_constant_per_second": {"r²SCAN+rVV10": [10.6, 12.0, 12.9], "rev-vdW-DF2": [11.5, 12.8, "at once"], "optB88-vdW": [9.0, 10.7, 11.8], "HSE06-D3(BJ)": [10.0, 11.5, 12.5], "ωB97M-V": [9.7, 11.3, 12.3], "spread": [2.5, 2.1, null]}}}, "fastest_reaction_by_r²SCAN+rVV10_at_250_C": {"equation": "N–H* + SiMe₃(NMe₂) → N–SiMe₃* + HNMe₂", "sort": "exchange of its NMe₂ with the face's N–H", "lengths_at_its_top_Å": {"N–H, parting": 1.58, "H–N, forming": 1.1, "Si–N, forming": 2.41}, "reaction_energy_with_the_by_product_in_the_gas_eV": {"r²SCAN+rVV10": -0.42, "rev-vdW-DF2": -0.34, "optB88-vdW": -0.43, "HSE06-D3(BJ)": -0.54, "ωB97M-V": -0.44, "spread": "0.20 eV (48%)"}, "desorption_barrier_of_the_by_product_eV": {"r²SCAN+rVV10": 0.5, "rev-vdW-DF2": 0.45, "optB88-vdW": 0.59, "HSE06-D3(BJ)": 0.53, "ωB97M-V": 0.55, "spread": "0.14 eV (28%)"}, "vibrations": "calculated", "log10_prefactor_per_second_at_250_C": 11.4}}}, "inhibitor_layers": {"W(110)": {"form": "a layer of SiC₅H₁₄N from SiMe₃(NMe₂), held by C–W and N–W bonds (SiMe₃(NMe₂) → SiC₅H₁₄N* + ½ H₂)", "molecules_in_the_cell": 3, "molecules_per_nm2": 2.0, "height_Å": 5.4, "bonds_to_the_face": {"Si–W": {"for_each_molecule": 0.3, "mean_Å": 3.18}, "C–W": {"for_each_molecule": 2.3, "mean_Å": 2.36}, "N–W": {"for_each_molecule": 1.0, "mean_Å": 2.4}}, "share_of_the_face_hidden_from_above": 0.84, "widest_opening_from_above_Å": 1.4, "widest_opening_with_one_missing_Å": 7.0, "energy_of_adding_the_first_eV": {"r²SCAN+rVV10": -1.63, "rev-vdW-DF2": -1.39, "optB88-vdW": -1.34, "spread": "0.29 eV (18%)"}, "loss_by_heat": {"equation": "C₅H₁₄NSi* → CH₂* + C₄H₁₂NSi*", "doubts": ["Only the scission of one of each molecule's Si–C bonds was searched. Its other bonds may part far sooner.", "Some of these results are doubtful; see the notes after them."], "reaction_energy_eV": {"r²SCAN+rVV10": -0.3, "rev-vdW-DF2": -0.24, "optB88-vdW": -0.12, "spread": "0.18 eV (60%)"}, "vibrations": "calculated and estimated", "log10_rate_of_crossing_its_top_per_molecule_per_second": {"r²SCAN+rVV10": [10.7, 11.0, 11.3], "rev-vdW-DF2": [10.5, 10.9, 11.1], "optB88-vdW": [9.7, 10.2, 10.6], "spread": [1.0, 0.8, 0.7]}, "notes_on_the_results": {"doubts": ["By r²SCAN+rVV10 at 250 °C its product mostly falls back, so its rate of crossing is an upper limit on its decomposing by this path.", "In C₅H₁₄NSi* → CH₂* + C₄H₁₂NSi* nothing was followed to the gas. Its products lie where the path ended, which may be far above their lowest places. So the molecule may decompose nearly as fast as it crosses that top."]}}, "loss_by_H₂O": {"equation": "C₅H₁₄NSi* + H₂O → SiMe₃(NMe₂) + OH*", "doubts": ["Some of these results are doubtful; see the notes after them."], "reaction_energy_with_the_by_product_in_the_gas_eV": {"r²SCAN+rVV10": 0.43, "rev-vdW-DF2": 0.32, "optB88-vdW": 0.3, "spread": "0.13 eV (30%)"}, "the_same_with_the_product_settled_to_a_lower_form_which_the_rates_do_not_use_eV": {"r²SCAN+rVV10": 0.1, "rev-vdW-DF2": 0.02, "optB88-vdW": 0.02, "spread": "0.08 eV (80%)"}, "vibrations": "calculated", "log10_rate_per_molecule_per_second": {"r²SCAN+rVV10": [-1.4, -0.8, -0.4], "rev-vdW-DF2": [-1.6, -1.0, -0.5], "optB88-vdW": [-0.6, -0.1, 0.2], "spread": [1.0, 0.9, 0.7]}, "notes_on_the_results": {"doubts": ["The layer is crowded, in that its weakest molecule gains 0.3 eV less than a lone one in r²SCAN+rVV10. Any one molecule's loss can relieve that, so a fast loss may only thin the layer."]}}}, "Si₃N₄": {"no_layer": "No layer was built, since by r²SCAN+rVV10 the whole molecule leaves within a second even at 100 °C, and no reaction that was found would leave a lasting product within an hour at 1 kPa and up to 400 °C."}}, "precursor_on_a_full_layer": {"W(110)": {"note": "These take the layer as given, though r²SCAN+rVV10 doesn't show it to stay at 150 or 250 or 350 °C.", "cell": "1.48 nm², with 147 atoms in the slab and its layer, 2×2 k-points and a cutoff of 510 eV", "whole_molecule": {"held_by": "no bond or hydrogen bond, going by distances", "shortest_distances_Å": {"its Hf to an inhibitor's H": 3.19}, "height_of_its_Hf_above_the_undisturbed_layer's_highest_heavy_atom_Å": 1.9, "bader_charge_of_the_bound_molecule_e": -0.05, "binding_energy_eV": {"r²SCAN+rVV10": -0.39, "rev-vdW-DF2": -0.33, "optB88-vdW": -0.52, "spread": "0.19 eV (49%)"}, "vibrations": "estimated", "desorption": {"log10_rate_constant_per_second": {"r²SCAN+rVV10": ["at once", "at once", "at once"], "rev-vdW-DF2": ["at once", "at once", "at once"], "optB88-vdW": [11.6, 12.6, "at once"]}}}, "notes_on_the_results": {"doubts": ["The whole precursor binds more strongly once it has entered between the inhibitors, which is listed as a reaction."]}}}, "precursor_on_a_layer_with_one_molecule_missing": {"W(110)": {"note": "These take the layer as given, though r²SCAN+rVV10 doesn't show it to stay at 150 or 250 or 350 °C.", "cell": "1.48 nm², with 126 atoms in the slab and its layer, 2×2 k-points and a cutoff of 510 eV", "not_searched": ["No further reaction was searched, since in the learned potential the precursor reacts freely with the face itself."], "whole_molecule": {"held_by": "bonding of its Hf to the face's W and bonding of its Cl to the face's W", "shortest_distances_Å": {"its Cl to the face's W": 2.53, "its Hf to the face's W": 2.74}, "height_of_its_Hf_above_the_undisturbed_layer's_highest_heavy_atom_Å": -2.4, "bader_charge_of_the_bound_molecule_e": -0.87, "binding_energy_eV": {"r²SCAN+rVV10": -3.66, "rev-vdW-DF2": -3.3, "optB88-vdW": -3.37, "spread": "0.36 eV (10%)"}, "vibrations": "estimated", "desorption": {"log10_prefactor_per_second_at_250_C": 18.3, "log10_rate_constant_per_second": {"r²SCAN+rVV10": [-24.6, -16.3, -10.8], "rev-vdW-DF2": [-20.3, -12.9, -7.9], "optB88-vdW": [-21.1, -13.5, -8.4], "spread": [4.3, 3.4, 2.9]}}}, "fastest_reaction_by_r²SCAN+rVV10_at_250_C": {"equation": "HfCl₄ → HfCl₃* + Cl*", "doubts": ["Some of these results are doubtful; see the notes after them."], "sort": "scission of its Hf–Cl bond", "lengths_at_its_top_Å": {"Hf–Cl, parting": 3.1}, "reaction_energy_eV": {"r²SCAN+rVV10": -3.46, "rev-vdW-DF2": -3.11, "optB88-vdW": -3.14, "spread": "0.35 eV (10%)"}, "vibrations": "from the clean face and estimated", "log10_prefactor_per_second_at_250_C": 13.1, "notes_on_the_results": {"doubts": ["By r²SCAN+rVV10 at 250 °C its product mostly falls back, so its rate rests on the assumed further step, and would be higher if that is quicker, as when its parts move apart on the metal or one of them desorbs."]}}}}, "comparison": {"about": "These are calculated steps on ideal slabs, and no forecast of whether or where a film grows, even where the methods agree. A rule that we built on such steps called 22 of 50 published cases of selective deposition rightly (44%), where always saying “no selectivity” gets 25. What follows comes from the same states as the rates above. The precursor's uptake is how often an empty site gains it for at least a second. Where the bound molecule stays that long, every collision is assumed to count, less any that a calculated saddle before that state turns back. Otherwise it's the collisions times the chance of its likeliest reaction that leaves its central atom there. It has a range where a product can fall back or carry that atom off, or where the whole molecule, if it ignored its neighbours, would fill most sites but leaves within a second, as the further step that uses that state up takes a second or no time. Where r²SCAN+rVV10 has a by-product leave within that second, its calculated exit is the further step, and gives no range. By our own criterion the inhibitor stays where a lone molecule takes the layer's form within 100 s at 100 Pa, and then can't return to the gas within a second. A form that loses an H to a metal, or an acidic one to a bare metallic nitride's N or a metal's adsorbed O (whose hop to the metal is assumed), stays instead unless it's over 0.2 eV uphill in free energy, with that H adsorbed or gone as H₂ at 0.1 Pa, and always where we lack the H's energy. The layer is then taken to be complete, unless heat removes one of its molecules, or takes one over the top of a scission on a metal (other than a β hydrogen's), within a second, which may only thin it, and the precursor then has no rate. Nor has it where a form that wouldn't last crosses such a top, or loses one of two fragments other than H, sooner than it returns to the gas. Otherwise, where no form stays the surface is taken to be clean, though a few molecules may still break there, and where only another form does, whose layer wasn't calculated, the precursor has no rate. A layer is full by our own cut-off on what a further molecule gains, and a missing molecule's site is as it was before the inhibitor came. Further bonds, cross-links and reactions of a molecule's leftover ligands are left out, and only a few sorts of loss were searched. A form that has given off a by-product is assumed not to return, though on a hydroxylated oxide it might, by taking a neighbouring OH's proton.", "the_inhibitor's_fate": {"W(110)": {"note": "These leave out a possible way of decomposing, which wasn't searched.", "r²SCAN+rVV10": ["thins or decomposes", "thins or decomposes", "thins or decomposes"], "rev-vdW-DF2": ["thins or decomposes", "thins or decomposes", "thins or decomposes"], "optB88-vdW": ["thins or decomposes", "thins or decomposes", "thins or decomposes"]}, "Si₃N₄": {"r²SCAN+rVV10": ["reacts too slowly to stay", "reacts too slowly to stay", "reacts too slowly to stay"], "rev-vdW-DF2": ["reacts too slowly to stay", "reacts too slowly to stay", "reacts too slowly to stay"], "optB88-vdW": ["reacts too slowly to stay", "reacts too slowly to stay", "reacts too slowly to stay"], "HSE06-D3(BJ)": ["reacts too slowly to stay", "reacts too slowly to stay", "reacts too slowly to stay"], "ωB97M-V": ["reacts too slowly to stay", "reacts too slowly to stay", "reacts too slowly to stay"]}}, "log10_of_the_precursor's_uptake_on_W(110)_over_that_on_Si₃N₄": {"without the inhibitor": {"r²SCAN+rVV10": [0.0, 0.0, 0.0], "rev-vdW-DF2": [0.0, 0.0, 0.0], "optB88-vdW": [0.0, 0.0, 0.0], "spread": [0.0, 0.0, 0.0]}}, "at_250_C": {"the inhibitor": "By r²SCAN+rVV10, on W(110) the inhibitor thins or decomposes, and on Si₃N₄ it reacts too slowly to stay. On W(110) heat breaks up a better-held molecule of the layer in very roughly 10^-11 s (C₅H₁₄NSi* → CH₂* + C₄H₁₂NSi*, -0.3 eV), though its fragments may rejoin. What that leaves can differ from the calculated gap. On W(110) H₂O removes a better-held molecule of the layer in about 10^1 s (C₅H₁₄NSi* + H₂O → SiMe₃(NMe₂) + OH*, +0.4 eV), which may only thin it, as it's crowded. What that leaves can differ from the calculated gap.", "without the inhibitor": "By r²SCAN+rVV10, on W(110) the precursor binds by 3.1 eV and stays, and is assumed to be taken up at every collision, which is an upper limit, as any barrier on its way in is left out. On Si₃N₄ the precursor binds by 2.1 eV and stays, and is assumed to be taken up at every collision, which is an upper limit, as any barrier on its way in is left out. Its calculated uptake is within tenfold on the two by all 3 methods. It's over 1 s⁻¹ on both by all 3 methods."}}}